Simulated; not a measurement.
{"formula": "Sc2Cu2In", "space_group": "P4/mbm", "property": "optical response and colour of a metal", "method": {"name": "r²SCAN", "program": "dft", "known_error": "In our tests on 21 metals, its reflectance near 633 nm missed the measured one by 4 percentage points in the median, but by 19 to 28 in copper, TiN and AuAl₂, and in an earlier test by 38 in VN."}, "notes": ["The spectrum is that of independent particles, without local fields or spin–orbit coupling. The free electrons' damping isn't calculated, but taken as 0.1 eV. The transitions between bands are smeared by 0.1 eV, and their lifetimes, which would smooth peaks and dips, are left out.", "A reflectance is a flat surface's at normal incidence, and the colour is that of its mirror reflection in daylight. They and ε are means over polarisations. The film is free-standing and has that mean ε, and the sunlight is AM1.5G. The sphere is far smaller than the wavelength, and a value for a range is a mean over photon energy. The dip is the lowest clear local minimum from 390 to 750 nm, and its place is only rough.", "r²SCAN puts the filled d bands of Cu too high, so any transitions from them begin too low, in a true metal by some tenths of an eV.", "The lowest plasmon is taken as the first energy at which ε₁ rises through zero with an ε₂ under 2, or under 5 if that zero is sharp. The strongest peak of energy loss can lie far higher. Over 8 eV ε₁ often grazes zero, so the plasmon can be many eV wide, and another zero could have counted. Its energy hasn't been tested against measurement."], "structure": {"cell": {"a": 7.211, "c": 3.442}, "sites": [["Sc", "4g", 0.1681, 0.6681, 0], ["Cu", "4h", 0.3772, 0.8772, 0.5], ["In", "2b", 0, 0, 0.5]], "relaxed_in": "r²SCAN", "starting_structure": "a calculated one from the Materials Project"}, "values": {"unscreened_plasma_energy_of_free_electrons_eV": 4.1, "least_unscreened_plasma_energy_over_polarisations_eV": 2.88, "polarisation_of_plasmon_and_onset": "along c", "lowest_plasmon_eV": 13.11, "interband_onset_eV": null, "reflectance_percent": {"450 nm": 54, "550 nm": 50, "633 nm": 51, "650 nm": 54}, "permittivity_at_633_nm": {"ε1": -2.2, "ε2": 16}, "dip_in_reflectance": {"wavelength_nm": 580, "reflectance_percent": 47}, "interband_ε2": {"0.5 eV": 37, "0.75 eV": 35, "1 eV": 35, "1.25 eV": 24, "1.5 eV": 16, "2 eV": 15, "3 eV": 9.3, "5 eV": 8.2}, "plasmonic_quality_−ε1/ε2_at_633_nm": 0.13, "colour_CIELAB": {"L*": 76, "a*": 0, "b*": -3, "C*": 3}, "sunlight_absorbed_by_an_opaque_piece_percent": 41, "daylight_through_a_10_nm_film_percent": 27, "width_of_hyperbolic_range_eV": 0.0, "absorption_of_a_small_sphere_in_water_um2_per_um3": {"400 to 700 nm": 20, "700 to 1350 nm": 5.3}, "mean_interband_ε2_from_800_to_2500_nm": 29}, "ground_state": {"method": "r²SCAN", "program": "dft", "energy_above_hull_meV_per_atom": 0, "magnetic_order": "none"}, "notes_on_the_results": {"notes": ["The DFT code found the electrons' ground state again for the spectrum, with its own PAW datasets, at the structure that an earlier build had relaxed. The spectrum's ε₁ includes, at each photon energy, the part from the empty bands above those that are summed, and from the atoms' cores where their datasets allow that.", "The free electrons' plasma energy is 4.10 eV (2.9 across c and 5.8 along c). The plasmon is given for light polarised along c, where the crystal conducts best. That polarisation's ε₁ first rises through zero at 2.03 eV, but with an ε₂ of 6.3 that is too damped to count as a plasmon. The lowest zero that is sharp, or has little loss, is the plasmon at 13.11 eV.", "Up to 8 eV, the mean ε₂ of the transitions between bands has a local peak of 11 at 4.0 eV. For light polarised along c, the ε₂ of the transitions between bands is already over 1 at 0.3 eV, the lowest energy that is looked at, so no onset is given. A clear window, in which it stays under 1 just above the plasmon, is looked for only where the plasmon lies under 5 eV.", "At 633 nm, by axis, ε is −2.5 + 22i across c and −1.5 + 5.6i along c. Depending on the polarisation, it reflects 57% across c and 40% along c, a contrast of 18 points by the unrounded values.", "Between 0.5 and 5 eV, a small sphere of it in water absorbs with its most prominent peak at 1.87 eV, where its cross-section for each volume is 19 μm² per μm³ and ε is −3.7 + 4.9i for the polarisation that absorbs most. By 5 eV that cross-section has risen further, to 64. The sphere's plasmon needs ε₁ near −3.5 and a small ε₂.", "From 2.03 eV to 2.74 eV, ε₁ is negative for one polarisation and positive for another, and that is the widest of several such stretches. But to count as hyperbolic it has to be larger in size than ε₂ in both, and no such range is 0.05 eV wide. Within that stretch it comes nearest at 2.52 eV, where ε is −4.9 + 17i across c and 2.3 + 12i along c."]}, "run_times": {"this_property": ["r²SCAN single point with independent-particle optics (10 atoms, 350 k-points, 76 empty bands, k·p interpolation between 175 of the k-points): 53 s on 16 vCPUs (Intel Xeon)."]}}